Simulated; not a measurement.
{"formula": "Sr2HgP2", "space_group": "Cmc2_1", "property": "refractive index and optical absorption", "method": {"name": "r²SCAN+rVV10 by independent particles, moved to HSE06's gap, without excitons, local fields, phonons or spin–orbit coupling", "program": "dft", "known_error": "In our tests on 54 crystals with direct gaps over 1.2 eV, it missed the refractive index measured below the gap by 3% on average, while Abbe numbers were about a quarter too high, and absorption near the edge was often only half the measured."}, "notes": ["If p, d or f levels of Hg form a band edge, spin–orbit coupling mixes them, which can brighten a weak or forbidden transition, though not one that parity forbids, and can shrink the spread between polarisations.", "The onsets share the error of HSE06's gap. In our tests on 150 semiconductors to which it gave 1 to 4 eV, HSE06 missed the measured gap by 0.3 eV on average, and was up to about 1 eV too narrow in ionic ones.", "The remaining notes are on the crystal's structure and ground state.", "Without spin–orbit coupling, a narrow gap in r²SCAN+rVV10 of a compound of Sb, Te, Hg or Tl can be too wide as well as too narrow."], "caution": "Some of these results are doubtful; see the notes after them.", "structure": {"cell": {"a": 4.327, "b": 16.539, "c": 7.426}, "sites": [["Sr", "4a", 0, 0.0344, 0], ["Sr", "4a", 0, 0.2028, 0.3446], ["Hg", "4a", 0, 0.4013, 0.1553], ["P", "4a", 0, 0.1755, 0.751], ["P", "4a", 0, 0.4366, 0.7945]], "relaxed_in": "r²SCAN+rVV10", "starting_structure": "a calculated one from the Open Quantum Materials Database"}, "values": {"refractive_index_at_long_wavelengths": 3.08, "electronic_permittivity": 9.46, "refractive_index_at_589_nm": 3.6, "refractive_index_at_589_nm_by_polarisation": {"along a": 3.64, "along b": 3.6, "along c": 3.57}, "birefringence_at_long_wavelengths": 0.103, "birefringence_at_589_nm": 0.078, "abbe_number": null, "onset_of_direct_absorption_at_1_per_μm_eV": 1.33, "onset_above_band_gap_eV": 0.26, "onset_of_direct_absorption_at_10_per_μm_eV": 2.08, "direct_absorption_at_589_nm_per_μm": 10, "efficiency_of_an_ideal_solar_cell_0.5_μm_thick_by_direct_absorption_percent": 26.5}, "ground_state": {"method": "r²SCAN+rVV10", "program": "dft", "energy_above_hull_meV_per_atom": 0, "magnetic_order": "none"}, "notes_on_the_results": {"notes": ["Every transition is moved up by 0.36 eV, which makes the least direct gap 1.07 eV, as in HSE06. That is also its band gap.", "The transition across r²SCAN+rVV10's least direct gap, at Γ, is weak: its Kane energy 2|p|²/m is 0.78 eV, as a mean over polarisations (2.3 along a, 0.00 along b and 0.00 along c). The first transition at that point whose mean Kane energy is 1 eV or more lies 0.24 eV higher.", "Some polarisation reaches 1 per μm at 1.16 eV, and at 1.35 eV all of them do, a spread of 0.18 eV. By axis, it is first reached at 1.16 eV along a, 1.33 eV along b and 1.35 eV along c.", "Up to 8 eV, the mean ε₂, smoothed by 0.1 eV, has a peak of 13 at 3.2 eV.", "Light of 589 nm lies above the direct gap, so the index there is the real part of a complex one, which we haven't tested and which can change fast with the wavelength. The mean index rises by 0.2369 from 656 to 486 nm, for an Abbe number of 11.0, which doesn't count, since the crystal absorbs at or near those wavelengths.", "Sunlight (AM1.5G) offers 44.8 mA/cm² above the band gap of 1.07 eV, of which a film 500 nm thick on a mirror, with no reflection at its front, absorbs 37.2. With only the radiative loss of a perfect absorber with that gap, a film's efficiency would be 26.5%."]}, "run_times": {"this_property": ["HSE06 single point with band energies (10 atoms, 80 k-points, bands at 1 k-point): 43 s on 16 vCPUs (Intel Xeon).", "r²SCAN+rVV10 single point with independent-particle optics (10 atoms, 144 k-points, 119 bands, k·p interpolation between the k-points): 1.9 min on 4 vCPUs (Intel Xeon).", "r²SCAN+rVV10 single point with independent-particle optics (10 atoms, 144 k-points, 1 k-point for the optics, 36 empty bands): 69 s on 4 vCPUs (Intel Xeon).", "Together these used 23 vCPU-minutes."]}}